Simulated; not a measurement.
{"formula": "Ag9ZnGa2", "space_group": "P4/mmm", "property": "electric field gradients and quadrupole couplings", "method": {"name": "r²SCAN", "program": "dft", "known_error": "In our tests on 74 crystals, 83 quadrupole couplings of various elements lay typically 10% from the measured ones, and within 25% four times in five, though small ones can be far off."}, "caution": "Some of these results are doubtful; see the notes after them.", "values": {"sites": null}, "structure": {"cell": {"a": 4.055, "c": 12.239}, "sites": [["Ag", "1a", 0, 0, 0], ["Ag", "2e", 0, 0.5, 0.5], ["Ag", "2g", 0, 0, 0.3319], ["Ag", "4i", 0, 0.5, 0.1643], ["Zn", "1c", 0.5, 0.5, 0], ["Ga", "2h", 0.5, 0.5, 0.3322]], "relaxed_in": "r²SCAN", "starting_structure": "a calculated one from the Alexandria database"}, "ground_state": {"method": "r²SCAN", "program": "dft", "energy_above_hull_meV_per_atom": 36, "magnetic_order": "none"}, "notes_on_the_results": {"notes": ["The gradients are for atoms at rest. Vzz is the tensor's principal value of largest size, in 10²¹ V/m², and η its asymmetry. C_Q is the size of eQVzz/h, for ⁶⁹Ga, which has spin 3/2 and Q = +171 mb (Stone, IAEA, INDC(NDS)-0833, 2021). A site's number counts its element's sites in the structure's order. None is given as a value, since a gradient at Ga didn't settle.", "The gradient at Ga didn't settle, since its Vzz of about −0.04 changes by 0.14 on a coarser mesh of k-points.", "Vzz at other sites: Ag1 −3.22, Ag2 −3.59, Ag3 −3.46, Ag4 −3.53, Zn +0.35. Vzz at Zn is unsure, since it changes much with the k-points.", "At another element's site that isn't called unsure, a coarser mesh of k-points may change the gradient by up to a quarter, or by 0.04 × 10²¹ V/m² where it is small."]}, "run_times": {"this_property": ["r²SCAN single point with electric field gradients (12 atoms, 968 k-points): 16 s on 16 vCPUs (AMD EPYC).", "r²SCAN single point with electric field gradients (12 atoms, 432 k-points): 27 s on 4 vCPUs (AMD EPYC).", "Together these used 6.1 vCPU-minutes."]}}